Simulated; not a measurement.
{"formula": "CuAg7", "space_group": "R-3m", "property": "Bader charges", "method": {"name": "r²SCAN, with Bader's analysis of the density", "program": "our DFT code", "known_error": "In our tests on over 100 crystals, our DFT code's and VASP's mean charges of an element differed by 0.01 e in the median, and by about 0.3 e at most, in perchlorates, where our DFT code's match a calculation with all the electrons."}, "notes": ["A Bader charge is not an oxidation state: in a salt it's usually smaller, and in an alloy it also counts how the atoms share the space.", "Our own script averages the atoms' charges, and gives any maximum of the density on a bond between two like atoms of a non-metal or metalloid to those atoms.", "Electrons between the atoms, as in an electride, count as an atom's unless the density has a maximum there."], "structure": {"cell": {"a": 2.878, "c": 55.514}, "sites": [["Cu", "3a", 0, 0, 0], ["Ag", "3b", 0, 0, 0.5], ["Ag", "6c", 0, 0, 0.1237], ["Ag", "6c", 0, 0, 0.2526], ["Ag", "6c", 0, 0, 0.3711]], "relaxed_in": "r²SCAN", "starting_structure": "a calculated one from the Open Quantum Materials Database"}, "values": {"mean_charges_e": {"Cu": 0.1, "Ag": -0.01}, "mean_basin_volumes_Å3": {"Cu": 13.4, "Ag": 17.1}}, "ground_state": {"method": "r²SCAN", "program": "our DFT code", "energy_above_hull_meV_per_atom": 43, "magnetic_order": "none"}, "notes_on_the_results": {"notes": ["The remaining notes are on the crystal's structure and ground state.", "Another structure of this formula, one from OQMD in space group P4/mmm, lies 10 meV per atom below the crystal."]}, "run_times": {"this_property": ["Our DFT code, r²SCAN single point with Bader charges (8 atoms, 784 k-points): 31 s on 4 vCPUs (Intel Xeon)."]}}